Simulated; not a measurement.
{"formula": "FeScO3", "space_group": "R3c", "property": "Raman spectrum", "method": {"name": "harmonic modes at Γ, from force constants by displacements in r²SCAN+U, and Born charges and Raman tensors by perturbation theory in PBEsol, with Placzek's formula for a powder's areas at 532 nm and 300 K, off resonance", "program": "The DFT code, with our own scripts for the modes, their symmetries and their areas", "known_error": "In our tests on 11 magnets with a gap, ten of them with a U, half of 62 measured Raman lines were met within 1.2%, and nine in ten within 3.8%."}, "notes": ["Strongest means of largest area. Widths aren't calculated, and a narrow line may stand taller.", "At third order the DFT code takes a magnet only in a GGA without a U, whose gap is usually far too narrow, and the response may then be several times too large. So the lines' areas, the permittivity and any longitudinal frequency are unsettled, and nothing that rests on them counts as a value.", "Only a few kinds of bond are examined in naming a mode's motion, so it may also stretch others.", "Polar modes are given at their transverse frequencies, with only the Raman area that is scattered within about 15 cm⁻¹ of those. Their longitudinal and oblique waves scatter at other frequencies, and are left out of the lines, the total and the shares.", "Scattering by magnons is left out.", "The remaining notes are on the crystal's structure and ground state.", "The measured crystal that matches it was made under high pressure, and may be only metastable at normal pressure.", "Another structure of this formula, one from the Materials Project in space group P6_3cm, lies 8 meV per atom below the crystal.", "A real form can lie above another if it is made at high pressure or temperature. DFT can also misrank two forms, as r²SCAN puts rutile above anatase, and hcp Co above bcc.", "In our tests on oxides, the gap in r²SCAN with a U missed measured ones by 0.5 eV on average, and was about as often too wide as too narrow.", "r²SCAN+U can choose the wrong magnetic order, or give one to a crystal that really has none."], "caution": "Some of these results are doubtful; see the notes after them.", "structure": {"cell": {"a": 5.202, "c": 13.935}, "sites": [["Fe", "6a", 0, 0, 0], ["Sc", "6a", 0, 0, 0.2113], ["O", "18b", 0.0194, 0.3104, 0.1036]], "relaxed_in": "r²SCAN+U (U = 2.5 eV on Fe)", "starting_structure": "a measured one from the Crystallography Open Database"}, "values": {"lines_allowed_by_symmetry": 13, "strongest_line_cm-1": null, "strongest_line_percent_of_area": null, "strongest_line_efficiency_1e-9_per_cm_per_sr": null, "total_efficiency_1e-9_per_cm_per_sr": null, "lines": [{"frequency_cm-1": 236, "symmetry": "E", "area_percent_of_strongest": null, "kinetic_energy_and_motion": "Fe 64%, Sc 20%, O 16%"}, {"frequency_cm-1": 250, "symmetry": "A1", "area_percent_of_strongest": null, "kinetic_energy_and_motion": "Fe 56%, Sc 38%"}, {"frequency_cm-1": 255, "symmetry": "E", "area_percent_of_strongest": null, "kinetic_energy_and_motion": "Fe 45%, Sc 37%, O 18%"}, {"frequency_cm-1": 285, "symmetry": "A1", "area_percent_of_strongest": null, "kinetic_energy_and_motion": "O 68%, Sc 28%"}, {"frequency_cm-1": 292, "symmetry": "E", "area_percent_of_strongest": null, "kinetic_energy_and_motion": "O 72%, Sc 27%"}, {"frequency_cm-1": 308, "symmetry": "E", "area_percent_of_strongest": null, "kinetic_energy_and_motion": "O 68%, Sc 17%, Fe 15%"}, {"frequency_cm-1": 329, "symmetry": "E", "area_percent_of_strongest": null, "kinetic_energy_and_motion": "Sc 48%, O 41%; stretches Sc–O"}, {"frequency_cm-1": 415, "symmetry": "E", "area_percent_of_strongest": null, "kinetic_energy_and_motion": "O 84%; stretches Fe–O"}, {"frequency_cm-1": 421, "symmetry": "E", "area_percent_of_strongest": null, "kinetic_energy_and_motion": "O 76%; stretches Sc–O and Fe–O"}, {"frequency_cm-1": 458, "symmetry": "A1", "area_percent_of_strongest": null, "kinetic_energy_and_motion": "O 95%; stretches Sc–O"}, {"frequency_cm-1": 497, "symmetry": "E", "area_percent_of_strongest": null, "kinetic_energy_and_motion": "O 95%; stretches Sc–O"}, {"frequency_cm-1": 507, "symmetry": "A1", "area_percent_of_strongest": null, "kinetic_energy_and_motion": "O 99%; stretches Fe–O"}, {"frequency_cm-1": 563, "symmetry": "E", "area_percent_of_strongest": null, "kinetic_energy_and_motion": "O 98%; stretches Sc–O and Fe–O"}], "optical_modes_by_where_symmetry_allows_them": {"Raman and infrared": "4A1 + 9E", "neither Raman nor infrared": "5A2"}, "mean_electronic_permittivity_in_PBEsol": null}, "ground_state": {"method": "r²SCAN+U", "program": "dft", "energy_above_hull_meV_per_atom": 31, "magnetic_order": "antiferromagnetic"}, "notes_on_the_results": {"notes": ["By the unsettled areas, the line of largest area, at 250 cm⁻¹ and of symmetry A1, has an efficiency of 24016 × 10⁻⁹ per cm and steradian, and 33% of the area of all the transverse lines. Together, they have 72724 × 10⁻⁹ per cm and steradian.", "In the vibration at 250 cm⁻¹, with the largest move of an atom taken as 0.1 Å, the first-order changes of length include −0.04 to +0.08 Å for Fe–O (1.96 to 2.13 Å long, and changing most at 2.13) and −0.02 to +0.03 Å for Sc–O (2.07 to 2.17 Å long).", "With a least direct gap of only 1.05 eV in PBEsol, the Raman strengths are rough, and in our test a gap of 1.2 eV gave ZnO the wrong strongest line. They grow fast as a gap narrows, so any error in the gap shows in them, and a laser of 2.33 eV that is near the real gap, or above it, gives other strengths, by resonance.", "A separate calculation of its harmonic spectrum, by frozen waves, found no imaginary mode at its own wavevectors."]}, "run_times": {"this_property": ["r²SCAN+U finite-difference Γ-point phonons with their ground state (10 atoms, 108 k-points, spin-polarised): 12 min on 4 vCPUs (AMD EPYC 9R45).", "PBEsol single point, 3 runs (10 atoms, spin-polarised): from 7 s (108 k-points) to 13 s (7×7×7 k-mesh) on 4 vCPUs (AMD EPYC), summing to 27 s.", "PBEsol DFPT Raman tensors and χ⁽²⁾ with their ground state (10 atoms, 5×5×5 k-mesh, 6×6×6 k-mesh for the field's response in a reduced basis, spin-polarised): 5.6 min on 16 vCPUs (AMD EPYC).", "PBEsol DFPT permittivity and Born charges with their ground state (10 atoms, 108 k-points, further k-points of its own for the field's response, spin-polarised): 60 s on 16 vCPUs (Intel Xeon).", "PBEsol single point with band energies (10 atoms, 7×7×7 k-mesh, bands at 174 k-points, spin-polarised): 15 s on 16 vCPUs (AMD EPYC).", "PBEsol single point with band energies, 2 runs (10 atoms, 7×7×7 k-mesh, spin-polarised): 17 s (bands at 45 k-points) and 20 s (bands at 67 k-points) on 4 vCPUs (AMD EPYC).", "Together these used 2.7 vCPU-hours."]}}